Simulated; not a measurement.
{"formula": "NbMn4Rh", "space_group": "F-43m", "property": "orbital make-up of the electronic states", "method": {"name": "r²SCAN, with Löwdin's projections of the states", "program": "our DFT code", "known_error": "In our tests on 61 crystals, our DFT code and VASP agreed within 0.05 eV on a centre and 1 point on a share nine times in ten, but another choice of orbitals often changes a share by 10 to 60% of itself, and typically moves a centre by 0.1 eV, or by 0.3 for an early metal's d and 0.7 for a metal's p."}, "notes": ["Our DFT code projects the states on free atoms' orbitals, made orthogonal by Löwdin's method, and our own script averages over energy, so counts and shares are approximate.", "A shell's centre is the mean energy of the middle 80% of its filled states, over all its element's atoms, and its marks are the means around their 10% and 90% points. Its count includes its share of the bonds, so a formally empty shell has one too.", "Energies are from the Fermi level, and states are counted down to −12 eV, or −17 for Nb 4d. A shell may have gaps between its marks, so its centre is a mean and needn't be a level. Weight in a distant band can pull a mark far out, and the centre too.", "Densities of states are of both spins, and are converged to about 5%, except beside narrow peaks and in dips. Those at the Fermi level are averaged over about 0.1 eV, so beside a steep edge they take in its tail.", "The rest of the states lies in shells that aren't named, such as most elements' outer s, or in no orbital, as between the atoms. Most metals' empty p shells aren't projected on, so their neighbours' counts and shares take in part of that weight.", "The remaining notes are on the crystal's structure and ground state.", "r²SCAN can give a metal moments that are too large, or that the real one lacks, and can choose the wrong order.", "r²SCAN's large moments on Mn made several metals' volumes over 5% too large in our tests."], "caution": "The crystal's structure or ground state is in some doubt; see the notes after the results.", "structure": {"cell": {"a": 6.956}, "sites": [["Nb", "4a", 0, 0, 0], ["Mn", "16e", 0.6236, 0.6236, 0.6236], ["Rh", "4c", 0.25, 0.25, 0.25]], "relaxed_in": "r²SCAN", "starting_structure": "a calculated one from the Alexandria database"}, "values": {"filled_shells": {"Nb 4d": {"electrons_per_atom": 4.4, "centre_eV": -2.29, "lower_mark_eV": -4.6, "upper_mark_eV": -0.6}, "Mn 3d": {"electrons_per_atom": 5.7, "centre_eV": -2.71, "lower_mark_eV": -4.5, "upper_mark_eV": -0.9}, "Rh 4d": {"electrons_per_atom": 8.3, "centre_eV": -2.64, "lower_mark_eV": -4.4, "upper_mark_eV": -0.9}}, "states_at_the_fermi_level_per_eV_per_atom": 0.58, "mean_states_per_eV_per_atom_in_ranges_from_the_fermi_level": {"−1.5 to 0 eV": 1.07, "−0.3 to 0 eV": 0.5, "0 to 0.3 eV": 0.86, "0 to 1.5 eV": 0.98}, "shares_at_the_fermi_level_percent": {"Mn 3d": 57, "Nb 4d": 18, "Rh 4d": 15, "the rest": 10}, "states_at_the_fermi_level_per_eV_per_atom_of_its_element": {"Nb 4d": 0.63, "Mn 3d": 0.5, "Rh 4d": 0.53}}, "ground_state": {"method": "r²SCAN", "program": "our DFT code", "energy_above_hull_meV_per_atom": 194, "magnetic_order": "antiferromagnetic"}, "notes_on_the_results": {"notes": ["Within 1.5 eV of the Fermi level the density of states, per eV and atom and averaged over about 0.1 eV, is highest (1.85) at −1.45 eV. Within 1.5 eV of the Fermi level it is lowest (0.46) at −0.10 eV.", "The remaining notes are on the crystal's structure and ground state.", "In its magnetic order, a distortion strains the crystal by up to 1.6% and shifts atoms by up to 0.05 Å, which is averaged out in the structure that is given."]}, "run_times": {"this_property": ["Our DFT code, r²SCAN single point with density of states (12 atoms, 245 k-points, 1,690-point k-mesh for the density of states, spin-polarised): 47 s on 16 vCPUs (AMD EPYC)."]}}